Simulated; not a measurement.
{"step": "Ti(CH3)2Cp2* → Ti(cyclo[CCHCHCHCH])(CH3)2(Cp)* + H*", "abbreviations": {"Cp": "cyclopentadienyl, C5H5"}, "face": "Al₃Ti(110)", "about": "Part of a network of reactions for the thermal atomic layer deposition of Al3Ti on itself. The slab was cut from the crystal at rev-vdW-DF2's lattice (a = 3.833, c = 8.610 Å), and is 8.1 Å thick, with its lowest 57% of atoms held and Al outermost. In rev-vdW-DF2 it had the lowest surface energy of 23 endings of 9 low-index faces that aren't polar, each in its smallest cell, at chemical potentials midway between those of the film's equilibria with its two neighbouring solids. In rev-vdW-DF2's tests of this slab with Cl, CO and an adatom, a finer k-mesh than the energies' moved an energy of adsorption by up to 0.03 eV (1.9%), a wider cell (where the site was the same) by 0.007 eV (0.5%), and more held layers by 0.07 eV (4.5%), where the percentages are of those energies' mean size.", "method": "Plane-wave PAW DFT in our DFT code. rev-vdW-DF2 made the structures and vibrations, from starts that learned potentials proposed, and r²SCAN+rVV10, optB88-vdW and RPBE are single points on those structures. optB88-vdW is close kin to rev-vdW-DF2, so their agreement shows little, and RPBE has no dispersion, so it binds large fragments too weakly. A star marks what is adsorbed. Each fragment is alone in its cell on a clean face, where a film that grows is crowded and rough. Energies are electronic, with no zero-point energy unless they say so. The slab is Al88Ti24, with its lowest 64 atoms held, in a cell of 1.87 nm² by 30 Å, with a dipole correction. Its k-mesh is 2×2 shifted for structures and 2×2 shifted for energies, which are extrapolated from a Gaussian smearing of 0.2 eV. Each energy had a search for lower electronic states. rev-vdW-DF2's also tested for a magnet, and the other methods have spin only where it found one. Wavenumbers are with the slab held still, so by the reduced mass the stretch of a bond to one of its atoms is too low, by up to about half where that atom is much the lighter. Reactants and products are each at their lowest found, and apart, from runs that aren't among those timed here. For a metal complex that any cycle doses, a whole silane, H2, O2, O3 and N2O, that is only among the forms in which it lands from the gas. Free molecules and solids were relaxed in rev-vdW-DF2 too, in cells and meshes of their own, and each method has one cutoff for them and the slab. Atoms count as bonded within 1.22 times the sum of their covalent radii plus 0.1 Å, and hollows of different stacking aren't told apart.", "search": "The learned potential PET-MAD began 18 scans and 40 guesses with the bonds half made, and refined the lowest, which it also tried at 24 other places. Another learned potential climbed from 32 copies of the lowest tops. DFT tried 3 of the lowest paths, and a lower one may exist. Moves between sites and conformers are taken to be faster than the step. One calculator jumped between all these structures, which is the likely cause of any warning on its trajectory's energy.", "known_errors": ["Against 15 barriers of small molecules on Ru, Rh, Ir and NiAl, derived from measurements (three are those of functionals that match molecular beams, one of them RPBE), the mean absolute error was 0.41 eV (46% of the mean size) in rev-vdW-DF2, 0.50 (55%) in r²SCAN+rVV10, 0.35 (39%) in optB88-vdW and 0.16 (18%) in RPBE. On average rev-vdW-DF2 put the 7 from the gas 0.56 eV (77%) too low, the 5 splittings on the surface 0.29 eV (31%) too low and the 3 recombinations 0.28 eV (22%) too high. In rev-vdW-DF2, 29 differences between them of over 0.2 eV (0.87 on average) were 58% off, and 86% had the right sign. So rev-vdW-DF2 missed our pass mark (0.2 eV and 25%, with differences under 50% off and 85% right in sign). RPBE met it. Trends between faces are barely tested. No measured case had a halogen, a precursor or a large ligand, or was on Mo or a silicide.", "In all 26 whole reactions that were checked against tabulated enthalpies (of metal halides, carbonyls and RuO₄), all four methods put the way from the gaseous precursor to the film too far uphill, by a mean 1.6 to 1.9 eV a molecule (47% to 57% of the mean size). Their spread doesn't show this error, and how it's shared among the steps is unknown.", "A random 162 steps were searched again on PET-MAD alone, about three times as hard and from another seed. In rev-vdW-DF2 its top was over 0.1 eV lower (about 14% of a typical barrier) in 24, and that much higher in 11. Only 10 of the lower ones were converged saddles that lead to the products, and those were at most 0.5 eV lower.", "As a test of the program alone, VASP made r²SCAN+rVV10 single points on the same structures for 1099 steps of smaller fragments without spin. Its barriers differed from our DFT code's by a mean 0.004 eV (0.6% of their mean size), and by at most 0.03."], "outcome": "The top is a saddle that was converged on DFT's forces, with a negative curvature along its mode. DFT relaxations from its two sides gave the structures before and after it. Those could stop at 0.05 eV/Å, so either may be a shelf and no true minimum.", "top_above_the_reactants_eV": {"rev-vdW-DF2": 1.19, "r²SCAN+rVV10": 1.27, "optB88-vdW": 1.24, "RPBE": 1.63, "range": "0.44 eV, 33% of their mean size (0.08 eV without RPBE)"}, "top_above_the_free_molecule_eV": {"rev-vdW-DF2": 0.54, "r²SCAN+rVV10": 0.59, "optB88-vdW": 0.49, "RPBE": 1.81, "range": "1.32 eV, 154% of their mean size (0.10 eV without RPBE)", "signs": "agree"}, "reaction_energy_eV": {"rev-vdW-DF2": 0.04, "r²SCAN+rVV10": 0.03, "optB88-vdW": 0.03, "RPBE": 0.57, "range": "0.54 eV, 322% of their mean size (0.01 eV without RPBE)", "signs": "too near zero to tell"}, "rates": {"about": "By transition-state theory, at kT/h over the highest in free energy of the top and the two sides, with no tunnelling, diffusion or count of equivalent paths. Where two fragments meet, a constant is per site, and is to be multiplied by both coverages. The adsorbate's atoms vibrate harmonically on a rigid slab, with imaginary modes and those under 50 cm⁻¹ raised to that, which understates the entropy of what is loosely bound.", "°C": [200, 300, 400], "forward": {"rev-vdW-DF2_zero_point_change_to_the_top_eV": -0.21, "rev-vdW-DF2_prefactor_over_the_top_at_300_°C_per_s": "1.5e+12", "log10_rate_constant_per_s": {"rev-vdW-DF2": [1.7, 3.6, 4.9], "r²SCAN+rVV10": [0.7, 2.8, 4.2], "optB88-vdW": [1.1, 3.1, 4.5], "RPBE": [-3.0, -0.3, 1.6], "range": [4.7, 3.9, 3.3], "range_without_RPBE": [1.0, 0.8, 0.7]}}, "backward": {"rev-vdW-DF2_zero_point_change_to_the_top_eV": -0.05, "rev-vdW-DF2_prefactor_over_the_top_at_300_°C_per_s": "6.3e+12", "log10_rate_constant_per_s": {"rev-vdW-DF2": [1.1, 3.2, 4.6], "r²SCAN+rVV10": [0.1, 2.4, 3.9], "optB88-vdW": [0.4, 2.6, 4.2], "RPBE": [2.0, 4.0, 5.3], "range": [1.9, 1.6, 1.4], "range_without_RPBE": [1.0, 0.8, 0.7]}}, "from_the_gas": {"about": "Of an ideal gas that is trapped at every collision, and then either leaves or takes this step, on 15 sites a nm².", "collisions_per_site_and_s_at_10_Pa": [5600.0, 5100.0, 4700.0], "log10_chance_per_collision": {"rev-vdW-DF2": [-9.4, -8.5, -7.9], "r²SCAN+rVV10": [-10.0, -9.0, -8.3], "optB88-vdW": [-8.9, -8.1, -7.6], "RPBE": [-23.0, -19.8, -17.5], "range": [14.1, 11.7, 9.9], "range_without_RPBE": [1.1, 0.9, 0.7]}}}, "in_rev-vdW-DF2": {"apart": {"Ti(CH3)2Cp2*": "no bond to the slab", "Ti(cyclo[CCHCHCHCH])(CH3)2(Cp)*": "C to 2 Al", "H*": "H to 2 Al and 1 Ti"}, "along_the_path": {"before": {"eV_against_the_top_on_the_structures_mesh": -1.11, "parting_C10–H11_Å": 1.09, "bonded": "C to 1 Al"}, "top": {"eV_against_the_top_on_the_structures_mesh": 0.0, "parting_C10–H11_Å": 1.35, "bonded": "C to 1 Al (×2); H to 1 Al"}, "after": {"eV_against_the_top_on_the_structures_mesh": -1.2, "parting_C10–H11_Å": 2.52, "bonded": "C to 1 Al (×2); H to 2 Al and 1 Ti"}}, "at_the_top": {"bonds_to_the_slab_Å": {"C6–Al(s)": [2.04], "C10–Al(s)": [2.12], "H11–Al(s)": [1.88]}, "own_bonds_Å": {"Ti1–C2": 2.2, "Ti1–C6": 2.65, "Ti1–C10": 2.35, "C10–H11": 1.35, "Ti1–C12": 2.31, "C10–C12": 1.45, "Ti1–C14": 2.37, "C12–C14": 1.42, "Ti1–C16": 2.4, "C14–C16": 1.41, "Ti1–C18": 2.35, "C10–C18": 1.45, "C16–C18": 1.41, "Ti1–C20": 2.37, "Ti1–C22": 2.37, "C20–C22": 1.43, "Ti1–C24": 2.39, "C22–C24": 1.41, "Ti1–C26": 2.39, "C24–C26": 1.42, "Ti1–C28": 2.4, "C20–C28": 1.42, "C26–C28": 1.42}, "bader_charge_e": -1.16, "bader_charges_e": {"Ti1": 1.64, "C2": -0.35, "C6": -0.68, "C10": -0.62, "C12": -0.17, "C14": -0.14, "C16": -0.09, "C18": -0.16, "C20": -0.14, "C22": -0.14, "C24": -0.15, "C26": -0.13, "C28": -0.1}, "work_function_eV": {"clean": 4.31, "with_it": 3.8}, "largest_move_of_a_slab_atom_Å": 0.22, "wavenumbers_cm-1": "827i 35 35 47 50 66 98 143 152 164 175 208 229 236 246 266 285 294 306 342 352 415 451 455 567 573 583 593 599 607 645 694 726 796 803 811 813 822 828 830 831 834 858 900 904 905 967 1003 1006 1014 1027 1051 1057 1060 1080 1122 1128 1133 1162 1252 1274 1358 1366 1368 1382 1388 1398 1406 1409 1413 1428 1434 2868 2916 2990 2993 3001 3022 3085 3101 3106 3133 3135 3141 3149 3152 3163", "structure_Å": "Ti1 0.00 0.00 3.81; C2 0.42 -1.63 5.23; H3 -0.10 -1.51 6.19; H4 0.12 -2.60 4.81; H5 1.50 -1.66 5.43; C6 1.63 -1.35 2.21; H7 0.79 -1.92 2.66; H8 2.56 -1.65 2.72; H9 1.54 -0.25 2.28; C10 -1.51 -0.18 2.01; H11 -2.26 -0.19 0.89; C12 -1.97 0.82 2.95; H13 -2.10 1.88 2.72; C14 -2.33 0.20 4.18; H15 -2.74 0.70 5.05; C16 -2.08 -1.18 4.05; H17 -2.24 -1.93 4.83; C18 -1.55 -1.42 2.77; H19 -1.26 -2.39 2.37; C20 0.00 1.94 5.17; H21 -0.89 2.25 5.70; C22 0.37 2.34 3.85; H23 -0.18 3.01 3.20; C24 1.62 1.74 3.55; H25 2.16 1.85 2.61; C26 2.01 0.96 4.67; H27 2.90 0.34 4.73; C28 1.02 1.10 5.67; H29 1.03 0.62 6.65; Al(s) 1.55 -1.62 0.20; Al(s) -0.58 0.16 0.13"}}, "notes": ["Ti(CH3)2Cp2* is taken as it lands from the gas, with no full bond from its Ti to the slab. A form with one may be much lower, and may be the one in which it lands on another face.", "Whatever has over nine atoms other than H is in a wider cell than the rest. Each energy is taken against its own cell's clean slab.", "In RPBE the reactant lies above the free molecule at this structure, so that method's rates here mean little."], "doubts": ["Some of these results are doubtful; see the notes after them."], "notes_on_the_results": {"doubts": ["On PET-MAD the molecule broke as it landed in 21 of 112 tries, so it probably also has a faster way to split than this one."]}, "run_times": ["a search for a fragment's poses with the learned potential PET-MAD (141 atoms): 1,487 s on 16 vCPUs (AMD EPYC).", "a search for a step's saddles with the learned potential PET-MAD (141 atoms): 2,762 s on 16 vCPUs (Intel Xeon).", "rev-vdW-DF2 search for a saddle and its ends in our DFT code, with the learned potential PET-MAD choosing the steps, 2 runs (141 atoms): 1,006 to 4,334 s each on 16 vCPUs (AMD EPYC).", "rev-vdW-DF2 relaxation of a slab in our DFT code (112 atoms): 39 s on 16 vCPUs (AMD EPYC).", "rev-vdW-DF2 single point on a slab in our DFT code, with a search for lower electronic states, 3 runs (112 to 141 atoms): 28 to 454 s each on 16 vCPUs (AMD EPYC).", "r²SCAN+rVV10 single point on a slab in our DFT code, with a search for lower electronic states, 2 runs (112 to 141 atoms): 76 to 142 s each on 16 vCPUs (AMD EPYC).", "optB88-vdW single point on a slab in our DFT code, with a search for lower electronic states, 2 runs (112 to 141 atoms): 32 to 62 s each on 16 vCPUs (AMD EPYC, Intel Xeon).", "RPBE single point on a slab in our DFT code, with a search for lower electronic states, 2 runs (112 to 141 atoms): 31 to 64 s each on 16 vCPUs (AMD EPYC, Intel Xeon).", "searches for saddles and their ends with a learned potential, and not DFT (141 atoms): 27 s on one shared H100.", "rev-vdW-DF2 force constants of an adsorbate by finite differences in our DFT code, 5 runs (141 atoms): 784 to 1,956 s each on 16 vCPUs (AMD EPYC, Intel Xeon)."]}